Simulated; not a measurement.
{"formula": "YCoIrGe2", "space_group": "I-4m2", "property": "plasma frequency and Fermi velocity", "method": {"name": "r²SCAN", "program": "The DFT code and BoltzTraP2 26.3.1", "known_error": "In our tests on 28 metals, its plasma frequencies missed the measured ones by 13% in the median and were mostly too high, most of all in the magnets Fe and FeSn, at 1.7 and 2.6 times the measured."}, "notes": ["BoltzTraP2 interpolated the bands from 988 irreducible k-points. The sums over the Fermi surface are at 300 K, without spin–orbit coupling, averaged over magnetic domains. The plasma frequency is Drude's, unscreened. All electrons are taken to have one mean free path λ, which isn't calculated. Correlations that make electrons heavier are left out.", "These are the figures of the magnetic order that is given, and can change much with that order.", "The remaining notes are on the crystal's structure and ground state.", "r²SCAN puts the magnetic metals Cr, Fe and Co too low in energy beside many of their compounds, so one that has been made can seem unstable, most of all where that element is among its competing phases."], "caution": "The crystal's structure or ground state is in some doubt; see the notes after the results.", "values": {"plasma_frequency_eV": 3.54, "rms_fermi_velocity_1e5_m_per_s": 4.0, "resistivity_times_mean_free_path_1e-16_ohm_m2": 18.3, "lowest_plasma_frequency_eV": 2.98, "highest_plasma_frequency_eV": 4.46, "resistivity_times_mean_free_path_along_best_axis_1e-16_ohm_m2": 12.9, "resistivity_times_mean_free_path_along_worst_axis_1e-16_ohm_m2": 23.0}, "structure": {"cell": {"a": 4.042, "c": 10.228}, "sites": [["Y", "2a", 0, 0, 0], ["Co", "2c", 0, 0.5, 0.25], ["Ir", "2d", 0, 0.5, 0.75], ["Ge", "4e", 0, 0, 0.3767]], "relaxed_in": "r²SCAN", "starting_structure": "a calculated one from the Alexandria database"}, "ground_state": {"method": "r²SCAN", "program": "dft", "energy_above_hull_meV_per_atom": 23, "magnetic_order": "antiferromagnetic"}, "notes_on_the_results": {"notes": ["The plasma frequency is 2.98 eV in the ab plane and 4.46 along c, with a root mean square of 3.54. On their own k-mesh, these sums have 0.50 states per eV and atom at the Fermi level.", "The resistivity times λ is 23.0 × 10⁻¹⁶ Ω m² in the ab plane and 12.9 along c, with a harmonic mean of 18.3.", "The remaining notes are on the crystal's structure and ground state.", "Only some starts reach its moments, and DFT often gives such a metal moments that the real one lacks, so this one's may not be real."]}, "run_times": {"this_property": ["r²SCAN single point with band energies, 6 runs (10 atoms, 576 k-points, spin-polarised): from 47 s (bands at 134 k-points) to 77 s (bands at 494 k-points) on 16 vCPUs (AMD EPYC), summing to 6.7 min.", "BoltzTraP2, band interpolation and Boltzmann transport, 3 runs (10 atoms, 10 bands): from 6 s (134 irreducible k-points) to 11 s (988 irreducible k-points) on 4 vCPUs (AMD EPYC), summing to 25 s.", "Together these used 1.8 vCPU-hours."]}}